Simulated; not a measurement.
{"formula": "LiCrCl4", "space_group": "Imma", "property": "magnetic ground state among collinear orders", "method": {"name": "r²SCAN+U (U = 1 eV on Cr)", "program": "dft", "known_error": "On oxides and halides with a U in our tests, it told rightly whether a magnet has a net moment or is an antiferromagnet in 158 of 184, missed measured ordered moments by 0.3 μB on average, and gave an order to 10 of 11 that really have none. Its competing phases and elements may have used any of our builds. Put on one zero, their energies agreed within 0.13 meV per atom in nine of ten, but about one magnetic run in fifty ended in another state."}, "notes": ["The moments are spins alone, and a site's is that within a sphere whose radius is about 0.4 of its atom's shortest bond.", "A label such as Cl1 counts that element's sites, in the structure's order.", "In our tests on five chlorides and bromides, the gap in r²SCAN with a U was up to 1.5 eV too narrow."], "caution": "Some of these results are doubtful; see the notes after them.", "values": {"magnetic_order": "antiferromagnetic", "kind_of_order_is_decided_in_this_method": true, "net_moment_μB_per_formula_unit": 0.0, "site_moments_μB": {"Cr": [2.74, -2.74], "Cl1": [0.03, -0.03]}, "list_of_orders": [{"order": "the ground state's order (spins opposed in none of the Cr–Cr pairs at 3.50 Å, all at 6.26 Å and none at 7.25 Å)", "energy_meV_per_magnetic_atom": -0.7}, {"order": "spins opposed in none of the Cr–Cr pairs at 3.50 Å, half at 6.26 Å and all at 7.25 Å", "energy_meV_per_magnetic_atom": -0.4}, {"order": "parallel spins", "energy_meV_per_magnetic_atom": 0}, {"order": "spins opposed in half of the Cr–Cr pairs at 3.50 Å, all at 6.26 Å and none at 7.25 Å", "energy_meV_per_magnetic_atom": 5.0}, {"order": "spins opposed in all of the Cr–Cr pairs at 3.50 Å, none at 6.26 Å and none at 7.25 Å", "energy_meV_per_magnetic_atom": 12.5}]}, "structure": {"cell": {"a": 6.999, "b": 7.249, "c": 10.207}, "sites": [["Li", "4a", 0, 0, 0], ["Cr", "4c", 0.25, 0.25, 0.25], ["Cl", "8h", 0, 0.025, 0.253], ["Cl", "8i", 0.2438, 0.25, 0.022]], "relaxed_in": "r²SCAN+U (U = 1 eV on Cr)", "starting_structure": "a calculated one from the Alexandria database"}, "ground_state": {"method": "r²SCAN+U", "program": "dft", "energy_above_hull_meV_per_atom": 28}, "notes_on_the_results": {"notes": ["By their coarse meshes of k-points, the list's energies can be several meV off.", "Spins are parallel out to 3.50 Å, and opposed in all of the Cr–Cr pairs at 6.26 Å and in none at 7.00 Å. The spins form alternating (001) layers, 5.1 Å apart.", "This is the lowest state found from ten collinear starts. The list's distances and energies, per Cr, are from rougher runs with fewer k-points, on the structure relaxed from parallel spins. With the full k-points, and relaxed only where that promised a gain, this state lies 0.7 meV per Cr below parallel spins. Relaxing this order promised next to no gain, so its structure is the one to which the parallel start relaxed. The list leaves out further states, from +5.1 up."]}}